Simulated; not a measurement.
{"formula": "Sc5CuZn4", "space_group": "P4/mmm", "property": "electric field gradients and quadrupole couplings", "method": {"name": "r²SCAN", "program": "dft", "known_error": "In our tests on 74 crystals, 83 quadrupole couplings of various elements lay typically 10% from the measured ones, and within 25% four times in five, though small ones can be far off."}, "caution": "Some of these results are doubtful; see the notes after them.", "structure": {"cell": {"a": 3.304, "c": 16.643}, "sites": [["Sc", "1a", 0, 0, 0], ["Sc", "2g", 0, 0, 0.2023], ["Sc", "2g", 0, 0, 0.4051], ["Cu", "1d", 0.5, 0.5, 0.5], ["Zn", "2h", 0.5, 0.5, 0.1014], ["Zn", "2h", 0.5, 0.5, 0.3027]], "relaxed_in": "r²SCAN", "starting_structure": "a calculated one from the Alexandria database"}, "values": {"sites": null}, "ground_state": {"method": "r²SCAN", "program": "dft", "energy_above_hull_meV_per_atom": 1, "magnetic_order": "none"}, "notes_on_the_results": {"notes": ["The gradients are for atoms at rest. Vzz is the tensor's principal value of largest size, in 10²¹ V/m², and η its asymmetry. C_Q is the size of eQVzz/h, for ⁶³Cu, which has spin 3/2 and Q = −220 mb (Stone, IAEA, INDC(NDS)-0833, 2021). A site's number counts its element's sites in the structure's order. None is given as a value, since a gradient at Cu didn't settle.", "The gradient at Cu didn't settle, since its Vzz of about −0.08 changes by 0.04 on a coarser mesh of k-points.", "Vzz at other sites: Sc1 −0.18, Sc2 +0.05, Sc3 +0.08, Zn1 −0.03, Zn2 −0.12.", "At another element's site that isn't called unsure, a coarser mesh of k-points may change the gradient by up to a quarter, or by 0.04 × 10²¹ V/m² where it is small."]}, "run_times": {"this_property": ["r²SCAN single point with electric field gradients (10 atoms, 2,166 k-points): 22 s on 16 vCPUs (AMD EPYC).", "r²SCAN single point with electric field gradients (10 atoms, 1,024 k-points): 33 s on 4 vCPUs (AMD EPYC).", "Together these used 8.1 vCPU-minutes."]}}